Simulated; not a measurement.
{"formula": "YScTeSe", "space_group": "R3m", "property": "relaxed structure and formation energy", "method": {"name": "r²SCAN", "program": "dft", "known_error": "On compounds other than oxides and halides in our tests, it missed measured formation enthalpies by 0.06 eV per atom and volumes by 1.6% on average. Its competing phases and elements may have used any of our builds. Put on one zero, their energies agreed within 0.13 meV per atom in nine of ten, but about one magnetic run in fifty ended in another state."}, "notes": ["A learned potential took the relaxation's first steps, and DFT finished it. No distortion of lower symmetry was looked for, except any that an order of spins or orbitals brings, so the crystal may be unstable against one.", "The values with spin–orbit coupling rest on a further run, with no atom moved. All the others leave it out.", "The hull is built from a list of measured and predicted phases of these elements, in the same method. Most of those were relaxed by a learned potential and then loosely by DFT, which in a few left the potential's cell as it was.", "In our tests the cohesive energies of 22 transition metals missed by 0.4 eV per atom on average, and a compound carries its elements' errors in proportion.", "The states at the Fermi level are averaged over about 0.1 eV.", "Our list of phases has no other structure of this formula, so none was compared."], "structure": {"cell": {"a": 3.999, "c": 21.386}, "sites": [["Y", "3a", 0, 0, 0], ["Sc", "3a", 0, 0, 0.1879], ["Te", "3a", 0, 0, 0.4298], ["Se", "3a", 0, 0, 0.5913]], "relaxed_in": "r²SCAN", "before_relaxation": {"source": "a calculated one from the Alexandria database", "space_group": "R3m", "cell": {"a": 3.996, "c": 21.509}, "sites": [["Y", "3a", 0, 0, 0], ["Sc", "3a", 0, 0, 0.1874], ["Te", "3a", 0, 0, 0.4299], ["Se", "3a", 0, 0, 0.5904]]}}, "values": {"formation_energy_eV_per_atom": -1.656, "energy_above_hull_meV_per_atom": 60, "cohesive_energy_eV_per_atom": 4.89, "band_gap_eV": 0.0, "states_at_fermi_level_per_eV_per_atom": 0.13, "unenhanced_sommerfeld_coefficient_mJ_per_K2_per_mol_of_atoms": 0.3, "density_g_per_cm3": 5.73, "volume_Å3_per_atom": 24.68, "magnetic_order": "none", "formation_energy_with_spin_orbit_eV_per_atom": -1.651, "band_gap_with_spin_orbit_eV": 0.0, "states_at_fermi_level_with_spin_orbit_per_eV_per_atom": 0.13, "dimensions_of_bonding": 3, "is_polar": true, "nearest_neighbours_Å": {"Sc–Se": 2.75, "Y–Se": 2.82, "Sc–Te": 3.03}, "neighbours": {"Y": "3 Se at 2.82 Å and 3 Te at 3.10 Å [YSe₃Te₃ octahedron, angles 80 to 94°]", "Sc": "3 Se at 2.75 Å and 3 Te at 3.03 Å [ScSe₃Te₃ trigonal prism]", "Te": "3 Sc at 3.03 Å and 3 Y at 3.10 Å", "Se": "3 Sc at 2.75 Å and 3 Y at 2.82 Å"}, "shortest_distances_of_other_pairs_Å": {"Y–Sc": 3.87, "Y–Y": 4.0, "Sc–Sc": 4.0}, "lowest_mixture_of_other_formulas": [{"formula": "Sc2TeSe", "space_group": "P6_3/mmc", "share_of_atoms": 0.5, "formation_energy_eV_per_atom": -1.611, "structure_is_by_analogy": true}, {"formula": "Y2TeSe", "space_group": "P6_3/mmc", "share_of_atoms": 0.5, "formation_energy_eV_per_atom": -1.82, "structure_is_by_analogy": true}], "energy_above_that_mixture_meV_per_atom": 60}, "notes_on_the_results": {"notes": ["Through its 3 Te and 3 Se, Y shares a face with 1 Sc, edges with 6 Y and 3 Sc, and corners with 9 Sc. Through its 3 Te and 3 Se, Sc shares a face with 1 Y, edges with 3 Y and 6 Sc, and corners with 9 Y.", "The formation energy is relative to hcp Y (ferromagnetic in r²SCAN, unlike the real metal; the moments lower that metal by about 40 meV per Y atom), hcp Sc (ferromagnetic in r²SCAN, unlike the real metal; the moments lower that metal by about 40 meV per Sc atom), trigonal Te and trigonal Se.", "No lower state came from starting with parallel or opposed spins.", "It has no gap, as the valence and conduction bands overlap, by at least 0.29 eV.", "With spin–orbit coupling it has no gap, as the valence and conduction bands overlap by at least 0.30 eV. Without it there is none, as they overlap by at least 0.29 eV. The two overlaps come from different k-points, so a change in them needn't all be the coupling's."]}, "run_times": {"relaxation_and_ground_state": ["The learned potential PET-MAD, first guess at the structure, which DFT may not use (4 atoms): 12 s on 4 vCPUs (AMD EPYC).", "r²SCAN single point, 6 runs: from 5 s (4 atoms, 392 k-points, light settings) to 20 s (8 atoms, 196 k-points, spin-polarised, light settings) on 4 vCPUs (AMD EPYC), summing to 59 s.", "r²SCAN single point, 2 runs (8 atoms, 196 k-points, spin-polarised, light settings): 7 to 14 s each on 16 vCPUs (AMD EPYC).", "r²SCAN relaxation (4 atoms, 400 k-points, 6 steps): 10 s on 4 vCPUs (AMD EPYC).", "r²SCAN relaxation (4 atoms, 2,704 k-points, 3 steps): 18 s on 16 vCPUs (AMD EPYC).", "r²SCAN single point with band energies, 3 runs (4 atoms, 500 k-points): from 6 s (bands at 7 k-points) to 14 s (bands at 276 k-points) on 4 vCPUs (AMD EPYC), summing to 27 s.", "r²SCAN single point with band energies (4 atoms, 500 k-points, bands at 837 k-points): 11 s on 16 vCPUs (AMD EPYC).", "r²SCAN single point with density of states (4 atoms, 1,728 k-points): 13 s on 4 vCPUs (AMD EPYC).", "r²SCAN+SOC single point with density of states (4 atoms, 1,728 k-points): 26 s on 16 vCPUs (AMD EPYC).", "r²SCAN+SOC single point with band energies (4 atoms, 1,728 k-points, bands at 12 k-points): 16 s on 16 vCPUs (AMD EPYC).", "Together these used 33 vCPU-minutes."]}}